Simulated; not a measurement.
{"series": "Fluorite oxides with 2 Lu on cation sites and 1 anion vacancy, in a cell of 32 formula units, as a (001) film at 0% strain", "what_changes": "the host", "about": "These values are gathered from the members' own records, and the series may have further members that aren't given here. A pair of members is compared in the methods that have both. The methods disagree on it if two put it in opposite orders, each by more than any stated margin, and it's otherwise too close to tell if one is within that margin. Signs are counted likewise. A percentage is null where the mean size is within the margin. Agreement between methods doesn't show that they're right.", "quantities": [{"quantity": "the monoclinic (P2₁/c) phase's energy over that of the polar phase in the film's named orientation, in meV per formula unit", "methods_and_checks": ["DFT, from structures that the learned potential PET-MAD proposed. Each semilocal functional has its own relaxations, and any other method is a single point on those of r²SCAN+rVV10. A film is a bulk cell, strained from its own composition's stress-free polar phase. This phase takes its lowest orientation on that plane in r²SCAN+rVV10, while the polar one that it's set against isn't turned. The other methods mostly keep that orientation, which needn't be their lowest. The nearest checks against measurements follow, for r²SCAN+rVV10. The tetragonal phase's energy over the monoclinic's at 0 K, against the heats of that change in hot HfO2 and ZrO2: 28% too high on 2 values (mark 30%); the change is 98% off. This missed our marks. Whether the dopants with which one lab found a high remanent polarisation (Y, La, Sr, Ba, Nd, Sm and Er) favour polar over monoclinic HfO2, at 6.25%, more than those with a low one (Al, Ga, In, Mg, Co and Ni): 42 of 42 pairs go the right way. This met our marks. The order within either group wasn't tested. Which way HfO2's phases move with more Y, Sr, Ba, Mg or Ce, against experiment: 5 of 6 go the right way. This met our marks. The wrong one is Mg's."], "members": [{"member": "Hf0.5Zr0.5O2", "r²SCAN+rVV10": -26.0, "r²SCAN": -39.6, "PBEsol": -42.0, "LDA": -31.6, "HSE06": -46.8}, {"member": "HfO2", "r²SCAN+rVV10": -32.5, "r²SCAN": -46.5, "PBEsol": -47.4, "LDA": -37.7, "HSE06": -51.1}, {"member": "ZrO2", "r²SCAN+rVV10": -24.9, "r²SCAN": -38.1, "PBEsol": -41.2, "LDA": -29.6, "HSE06": -47.4}], "agreement": {"margin": 2.0, "all methods": {"on_each_member's_sign": {"agree": 3, "disagree": 0}, "on_each_pair's_order": {"agree": 2, "disagree": 0, "too_close_to_tell": 1}}, "r²SCAN against r²SCAN+rVV10": {"on_each_member's_sign": {"agree": 3, "disagree": 0}, "on_each_pair's_order": {"agree": 2, "disagree": 0, "too_close_to_tell": 1}, "mean_difference": -13.6, "mean_absolute_difference_as_percent_of_the_mean_size": 48.9, "mean_absolute_difference_in_changes_between_members_as_percent_of_their_mean_size": 10.5}, "PBEsol against r²SCAN+rVV10": {"on_each_member's_sign": {"agree": 3, "disagree": 0}, "on_each_pair's_order": {"agree": 2, "disagree": 0, "too_close_to_tell": 1}, "mean_difference": -15.7, "mean_absolute_difference_as_percent_of_the_mean_size": 56.6, "mean_absolute_difference_in_changes_between_members_as_percent_of_their_mean_size": 18.4}, "LDA against r²SCAN+rVV10": {"on_each_member's_sign": {"agree": 3, "disagree": 0}, "on_each_pair's_order": {"agree": 2, "disagree": 0, "too_close_to_tell": 1}, "mean_difference": -5.17, "mean_absolute_difference_as_percent_of_the_mean_size": 18.6, "mean_absolute_difference_in_changes_between_members_as_percent_of_their_mean_size": 11.8}, "HSE06 against r²SCAN+rVV10": {"on_each_member's_sign": {"agree": 3, "disagree": 0}, "on_each_pair's_order": {"agree": 2, "disagree": 0, "too_close_to_tell": 1}, "mean_difference": -20.6, "mean_absolute_difference_as_percent_of_the_mean_size": 74.2, "mean_absolute_difference_in_changes_between_members_as_percent_of_their_mean_size": 51.3}}}, {"quantity": "the tetragonal (P4₂/nmc) phase's energy over that of the polar phase in the film's named orientation, in meV per formula unit", "methods_and_checks": ["DFT, from structures that the learned potential PET-MAD proposed. Each semilocal functional has its own relaxations, and any other method is a single point on those of r²SCAN+rVV10. A film is a bulk cell, strained from its own composition's stress-free polar phase. This phase takes its lowest orientation on that plane in r²SCAN+rVV10, while the polar one that it's set against isn't turned. The other methods mostly keep that orientation, which needn't be their lowest. The nearest checks against measurements follow, for r²SCAN+rVV10. The tetragonal phase's energy over the monoclinic's at 0 K, against the heats of that change in hot HfO2 and ZrO2: 28% too high on 2 values (mark 30%); the change is 98% off. This missed our marks. Whether the dopants with which one lab found a high remanent polarisation (Y, La, Sr, Ba, Nd, Sm and Er) favour polar over monoclinic HfO2, at 6.25%, more than those with a low one (Al, Ga, In, Mg, Co and Ni): 42 of 42 pairs go the right way. This met our marks. The order within either group wasn't tested. Which way HfO2's phases move with more Y, Sr, Ba, Mg or Ce, against experiment: 5 of 6 go the right way. This met our marks. The wrong one is Mg's."], "members": [{"member": "Hf0.5Zr0.5O2", "note": "Its own record lists a doubt. The cell that is listed as tetragonal is so only on average. It has distorted with the cell's own period, and only 46% of the Hf and Zr that could have eight bonds keep them. An undistorted tetragonal phase would lie higher.", "r²SCAN+rVV10": 33.0, "r²SCAN": 34.6, "PBEsol": 31.8, "LDA": 23.5, "HSE06": 32.5}, {"member": "HfO2", "note": "No value, as the tetragonal phase relaxed to a structure nearer to the polar phase."}, {"member": "ZrO2", "r²SCAN+rVV10": 12.3, "r²SCAN": 16.8, "PBEsol": 14.2, "LDA": 0.7, "HSE06": 18.3}], "agreement": {"margin": 2.0, "all methods": {"on_each_member's_sign": {"agree": 1, "disagree": 0, "too_close_to_tell": 1}, "on_each_pair's_order": {"agree": 1, "disagree": 0}}, "r²SCAN against r²SCAN+rVV10": {"on_each_member's_sign": {"agree": 2, "disagree": 0}, "on_each_pair's_order": {"agree": 1, "disagree": 0}, "mean_difference": 3.05, "mean_absolute_difference_as_percent_of_the_mean_size": 13.5, "mean_absolute_difference_in_changes_between_members_as_percent_of_their_mean_size": 14.0}, "PBEsol against r²SCAN+rVV10": {"on_each_member's_sign": {"agree": 2, "disagree": 0}, "on_each_pair's_order": {"agree": 1, "disagree": 0}, "mean_difference": 0.35, "mean_absolute_difference_as_percent_of_the_mean_size": 6.8, "mean_absolute_difference_in_changes_between_members_as_percent_of_their_mean_size": 15.0}, "LDA against r²SCAN+rVV10": {"on_each_member's_sign": {"agree": 1, "disagree": 0, "too_close_to_tell": 1}, "on_each_pair's_order": {"agree": 1, "disagree": 0}, "mean_difference": -10.6, "mean_absolute_difference_as_percent_of_the_mean_size": 46.6, "mean_absolute_difference_in_changes_between_members_as_percent_of_their_mean_size": 10.1}, "HSE06 against r²SCAN+rVV10": {"on_each_member's_sign": {"agree": 2, "disagree": 0}, "on_each_pair's_order": {"agree": 1, "disagree": 0}, "mean_difference": 2.75, "mean_absolute_difference_as_percent_of_the_mean_size": 14.3, "mean_absolute_difference_in_changes_between_members_as_percent_of_their_mean_size": 31.4}}}, {"quantity": "the best-oriented polar phase's energy over that of the polar phase in the film's named orientation, in meV per formula unit", "methods_and_checks": ["DFT, from structures that the learned potential PET-MAD proposed. Each semilocal functional has its own relaxations, and any other method is a single point on those of r²SCAN+rVV10. A film is a bulk cell, strained from its own composition's stress-free polar phase. This phase takes its lowest orientation on that plane in r²SCAN+rVV10, while the polar one that it's set against isn't turned. The other methods mostly keep that orientation, which needn't be their lowest. The nearest checks against measurements follow, for r²SCAN+rVV10. The tetragonal phase's energy over the monoclinic's at 0 K, against the heats of that change in hot HfO2 and ZrO2: 28% too high on 2 values (mark 30%); the change is 98% off. This missed our marks. Whether the dopants with which one lab found a high remanent polarisation (Y, La, Sr, Ba, Nd, Sm and Er) favour polar over monoclinic HfO2, at 6.25%, more than those with a low one (Al, Ga, In, Mg, Co and Ni): 42 of 42 pairs go the right way. This met our marks. The order within either group wasn't tested. Which way HfO2's phases move with more Y, Sr, Ba, Mg or Ce, against experiment: 5 of 6 go the right way. This met our marks. The wrong one is Mg's."], "members": [{"member": "Hf0.5Zr0.5O2", "r²SCAN+rVV10": 0.0, "r²SCAN": 0.0, "PBEsol": 0.0, "LDA": 0.0, "HSE06": 0.0}, {"member": "HfO2", "r²SCAN+rVV10": 0.0, "r²SCAN": 0.0, "PBEsol": 0.0, "LDA": 0.0, "HSE06": 0.0}, {"member": "ZrO2", "r²SCAN+rVV10": 0.0, "r²SCAN": 0.0, "PBEsol": 0.0, "LDA": 0.0, "HSE06": 0.0}], "agreement": {"margin": 2.0, "all methods": {"on_each_member's_sign": {"agree": 0, "disagree": 0, "too_close_to_tell": 3}, "on_each_pair's_order": {"agree": 0, "disagree": 0, "too_close_to_tell": 3}}, "r²SCAN against r²SCAN+rVV10": {"on_each_member's_sign": {"agree": 0, "disagree": 0, "too_close_to_tell": 3}, "on_each_pair's_order": {"agree": 0, "disagree": 0, "too_close_to_tell": 3}, "mean_difference": 0.0, "mean_absolute_difference_as_percent_of_the_mean_size": null, "mean_absolute_difference_in_changes_between_members_as_percent_of_their_mean_size": null}, "PBEsol against r²SCAN+rVV10": {"on_each_member's_sign": {"agree": 0, "disagree": 0, "too_close_to_tell": 3}, "on_each_pair's_order": {"agree": 0, "disagree": 0, "too_close_to_tell": 3}, "mean_difference": 0.0, "mean_absolute_difference_as_percent_of_the_mean_size": null, "mean_absolute_difference_in_changes_between_members_as_percent_of_their_mean_size": null}, "LDA against r²SCAN+rVV10": {"on_each_member's_sign": {"agree": 0, "disagree": 0, "too_close_to_tell": 3}, "on_each_pair's_order": {"agree": 0, "disagree": 0, "too_close_to_tell": 3}, "mean_difference": 0.0, "mean_absolute_difference_as_percent_of_the_mean_size": null, "mean_absolute_difference_in_changes_between_members_as_percent_of_their_mean_size": null}, "HSE06 against r²SCAN+rVV10": {"on_each_member's_sign": {"agree": 0, "disagree": 0, "too_close_to_tell": 3}, "on_each_pair's_order": {"agree": 0, "disagree": 0, "too_close_to_tell": 3}, "mean_difference": 0.0, "mean_absolute_difference_as_percent_of_the_mean_size": null, "mean_absolute_difference_in_changes_between_members_as_percent_of_their_mean_size": null}}}, {"quantity": "the polar phase's gap, in eV", "methods_and_checks": ["DFT, from structures that the learned potential PET-MAD proposed. Each semilocal functional has its own relaxations, and any other method is a single point on those of r²SCAN+rVV10. A film is a bulk cell, strained from its own composition's stress-free polar phase. The gap counts a defect's level. The nearest checks against measurements follow. The HSE06 gap, against a film of Hf0.5Zr0.5O2: 6% too high on 1 value (mark 10%). This met our marks."], "members": [{"member": "Hf0.5Zr0.5O2", "r²SCAN+rVV10": 3.8, "r²SCAN": 3.88, "PBEsol": 3.4, "LDA": 3.36, "HSE06": 4.93}, {"member": "HfO2", "r²SCAN+rVV10": 3.81, "r²SCAN": 3.91, "PBEsol": 3.42, "LDA": 3.37, "HSE06": 4.96}, {"member": "ZrO2", "r²SCAN+rVV10": 3.73, "r²SCAN": 3.8, "PBEsol": 3.34, "LDA": 3.3, "HSE06": 4.85}], "agreement": {"margin": 0.03, "all methods": {"on_each_member's_sign": {"agree": 3, "disagree": 0}, "on_each_pair's_order": {"agree": 2, "disagree": 0, "too_close_to_tell": 1}}, "r²SCAN against r²SCAN+rVV10": {"on_each_member's_sign": {"agree": 3, "disagree": 0}, "on_each_pair's_order": {"agree": 2, "disagree": 0, "too_close_to_tell": 1}, "mean_difference": 0.0833, "mean_absolute_difference_as_percent_of_the_mean_size": 2.2, "mean_absolute_difference_in_changes_between_members_as_percent_of_their_mean_size": 37.5}, "PBEsol against r²SCAN+rVV10": {"on_each_member's_sign": {"agree": 3, "disagree": 0}, "on_each_pair's_order": {"agree": 2, "disagree": 0, "too_close_to_tell": 1}, "mean_difference": -0.393, "mean_absolute_difference_as_percent_of_the_mean_size": 10.4, "mean_absolute_difference_in_changes_between_members_as_percent_of_their_mean_size": 12.5}, "LDA against r²SCAN+rVV10": {"on_each_member's_sign": {"agree": 3, "disagree": 0}, "on_each_pair's_order": {"agree": 2, "disagree": 0, "too_close_to_tell": 1}, "mean_difference": -0.437, "mean_absolute_difference_as_percent_of_the_mean_size": 11.6, "mean_absolute_difference_in_changes_between_members_as_percent_of_their_mean_size": 12.5}, "HSE06 against r²SCAN+rVV10": {"on_each_member's_sign": {"agree": 3, "disagree": 0}, "on_each_pair's_order": {"agree": 2, "disagree": 0, "too_close_to_tell": 1}, "mean_difference": 1.13, "mean_absolute_difference_as_percent_of_the_mean_size": 30.0, "mean_absolute_difference_in_changes_between_members_as_percent_of_their_mean_size": 37.5}}}, {"quantity": "the barrier to uniform reversal by the tetragonal structure, in meV per formula unit", "methods_and_checks": ["DFT, from structures that the learned potential PET-MAD proposed. Each semilocal functional has its own relaxations, and any other method is a single point on those of r²SCAN+rVV10. A film is a bulk cell, strained from its own composition's stress-free polar phase. A barrier is its top over the starting state, so it leaves out the larger climb from any lower structure on the way. Barriers have no measured values. The nearest checks against measurements follow, for r²SCAN+rVV10. The steepest slope of a uniform reversal's energy against its polarisation, on the route where it's least, against the coercive fields along c of (111) HfO2 films with Ce, Y or Zr: 7.7 times as large on 5 values (mark 50%). This missed our marks. Films switch by nuclei and moving walls."], "members": [{"member": "Hf0.5Zr0.5O2", "r²SCAN+rVV10": 46.9, "r²SCAN": 49.8, "PBEsol": 46.4, "LDA": 41.9, "HSE06": 45.5}, {"member": "HfO2", "r²SCAN+rVV10": 70.1, "r²SCAN": 70.7, "PBEsol": 66.1, "LDA": 63.7, "HSE06": 66.3}, {"member": "ZrO2", "r²SCAN+rVV10": 31.6, "r²SCAN": 31.4, "PBEsol": 31.8, "LDA": 28.0, "HSE06": 31.7}], "agreement": {"margin": 2.0, "all methods": {"on_each_member's_sign": {"agree": 3, "disagree": 0}, "on_each_pair's_order": {"agree": 3, "disagree": 0}}, "r²SCAN against r²SCAN+rVV10": {"on_each_member's_sign": {"agree": 3, "disagree": 0}, "on_each_pair's_order": {"agree": 3, "disagree": 0}, "mean_difference": 1.1, "mean_absolute_difference_as_percent_of_the_mean_size": 2.5, "mean_absolute_difference_in_changes_between_members_as_percent_of_their_mean_size": 8.1}, "PBEsol against r²SCAN+rVV10": {"on_each_member's_sign": {"agree": 3, "disagree": 0}, "on_each_pair's_order": {"agree": 3, "disagree": 0}, "mean_difference": -1.43, "mean_absolute_difference_as_percent_of_the_mean_size": 3.2, "mean_absolute_difference_in_changes_between_members_as_percent_of_their_mean_size": 10.9}, "LDA against r²SCAN+rVV10": {"on_each_member's_sign": {"agree": 3, "disagree": 0}, "on_each_pair's_order": {"agree": 3, "disagree": 0}, "mean_difference": -5.0, "mean_absolute_difference_as_percent_of_the_mean_size": 10.1, "mean_absolute_difference_in_changes_between_members_as_percent_of_their_mean_size": 7.3}, "HSE06 against r²SCAN+rVV10": {"on_each_member's_sign": {"agree": 3, "disagree": 0}, "on_each_pair's_order": {"agree": 3, "disagree": 0}, "mean_difference": -1.7, "mean_absolute_difference_as_percent_of_the_mean_size": 3.6, "mean_absolute_difference_in_changes_between_members_as_percent_of_their_mean_size": 10.1}}}, {"quantity": "the barrier to uniform reversal across the cation planes, in meV per formula unit", "methods_and_checks": ["DFT, from structures that the learned potential PET-MAD proposed. Each semilocal functional has its own relaxations, and any other method is a single point on those of r²SCAN+rVV10. A film is a bulk cell, strained from its own composition's stress-free polar phase. A barrier is its top over the starting state, so it leaves out the larger climb from any lower structure on the way. Barriers have no measured values. The nearest checks against measurements follow, for r²SCAN+rVV10. The steepest slope of a uniform reversal's energy against its polarisation, on the route where it's least, against the coercive fields along c of (111) HfO2 films with Ce, Y or Zr: 7.7 times as large on 5 values (mark 50%). This missed our marks. Films switch by nuclei and moving walls."], "members": [{"member": "Hf0.5Zr0.5O2", "r²SCAN+rVV10": 153.9, "r²SCAN": 165.7, "PBEsol": 156.0, "LDA": 154.0, "HSE06": 184.0}, {"member": "HfO2", "r²SCAN+rVV10": 170.8, "r²SCAN": 182.6, "PBEsol": 171.1, "LDA": 169.3, "HSE06": 199.1}, {"member": "ZrO2", "r²SCAN+rVV10": 138.8, "r²SCAN": 150.8, "PBEsol": 142.4, "LDA": 140.3, "HSE06": 171.2}], "agreement": {"margin": 2.0, "all methods": {"on_each_member's_sign": {"agree": 3, "disagree": 0}, "on_each_pair's_order": {"agree": 3, "disagree": 0}}, "r²SCAN against r²SCAN+rVV10": {"on_each_member's_sign": {"agree": 3, "disagree": 0}, "on_each_pair's_order": {"agree": 3, "disagree": 0}, "mean_difference": 11.9, "mean_absolute_difference_as_percent_of_the_mean_size": 7.7, "mean_absolute_difference_in_changes_between_members_as_percent_of_their_mean_size": 0.6}, "PBEsol against r²SCAN+rVV10": {"on_each_member's_sign": {"agree": 3, "disagree": 0}, "on_each_pair's_order": {"agree": 3, "disagree": 0}, "mean_difference": 2.0, "mean_absolute_difference_as_percent_of_the_mean_size": 1.3, "mean_absolute_difference_in_changes_between_members_as_percent_of_their_mean_size": 10.3}, "LDA against r²SCAN+rVV10": {"on_each_member's_sign": {"agree": 3, "disagree": 0}, "on_each_pair's_order": {"agree": 3, "disagree": 0}, "mean_difference": 0.0333, "mean_absolute_difference_as_percent_of_the_mean_size": 0.7, "mean_absolute_difference_in_changes_between_members_as_percent_of_their_mean_size": 9.4}, "HSE06 against r²SCAN+rVV10": {"on_each_member's_sign": {"agree": 3, "disagree": 0}, "on_each_pair's_order": {"agree": 3, "disagree": 0}, "mean_difference": 30.3, "mean_absolute_difference_as_percent_of_the_mean_size": 19.6, "mean_absolute_difference_in_changes_between_members_as_percent_of_their_mean_size": 12.8}}}, {"quantity": "the barrier on the lowest free path found, in meV per formula unit", "methods_and_checks": ["DFT, from structures that the learned potential PET-MAD proposed. Each semilocal functional has its own relaxations, and any other method is a single point on those of r²SCAN+rVV10. A film is a bulk cell, strained from its own composition's stress-free polar phase. A barrier is its top over the starting state, so it leaves out the larger climb from any lower structure on the way. On a free path the rows of atoms needn't reverse in step, so its barrier depends on the cell's size. The main method is r²SCAN+rVV10. The other methods have only the saddle that is highest in the main one. Barriers have no measured values. The nearest checks against measurements follow, for r²SCAN+rVV10. The steepest slope of a uniform reversal's energy against its polarisation, on the route where it's least, against the coercive fields along c of (111) HfO2 films with Ce, Y or Zr: 7.7 times as large on 5 values (mark 50%). This missed our marks. Films switch by nuclei and moving walls."], "members": [{"member": "Hf0.5Zr0.5O2", "note": "Its own record lists a doubt. In PET-MAD the free path passes through a structure 40 meV per formula unit below both polar states. The barrier that is given counts from the start, and the climb out of that structure is larger.", "r²SCAN+rVV10": 33.5, "r²SCAN": 33.0, "PBEsol": 30.6, "LDA": 33.5, "HSE06": 34.7}, {"member": "HfO2", "note": "Its own record lists a doubt. In PET-MAD the free path passes through a structure 46 meV per formula unit below both polar states. The barrier that is given counts from the start, and the climb out of that structure is larger.", "r²SCAN+rVV10": 33.8, "r²SCAN": 33.1, "PBEsol": 30.8, "LDA": 33.5, "HSE06": 34.7}, {"member": "ZrO2", "r²SCAN+rVV10": 28.3, "r²SCAN": 28.6, "PBEsol": 28.5, "LDA": 24.3, "HSE06": 28.7}], "agreement": {"margin": 2.0, "all methods": {"on_each_member's_sign": {"agree": 3, "disagree": 0}, "on_each_pair's_order": {"agree": 2, "disagree": 0, "too_close_to_tell": 1}}, "r²SCAN against r²SCAN+rVV10": {"on_each_member's_sign": {"agree": 3, "disagree": 0}, "on_each_pair's_order": {"agree": 2, "disagree": 0, "too_close_to_tell": 1}, "mean_difference": -0.3, "mean_absolute_difference_as_percent_of_the_mean_size": 1.6, "mean_absolute_difference_in_changes_between_members_as_percent_of_their_mean_size": 18.2}, "PBEsol against r²SCAN+rVV10": {"on_each_member's_sign": {"agree": 3, "disagree": 0}, "on_each_pair's_order": {"agree": 2, "disagree": 0, "too_close_to_tell": 1}, "mean_difference": -1.9, "mean_absolute_difference_as_percent_of_the_mean_size": 6.4, "mean_absolute_difference_in_changes_between_members_as_percent_of_their_mean_size": 58.2}, "LDA against r²SCAN+rVV10": {"on_each_member's_sign": {"agree": 3, "disagree": 0}, "on_each_pair's_order": {"agree": 2, "disagree": 0, "too_close_to_tell": 1}, "mean_difference": -1.43, "mean_absolute_difference_as_percent_of_the_mean_size": 4.5, "mean_absolute_difference_in_changes_between_members_as_percent_of_their_mean_size": 72.7}, "HSE06 against r²SCAN+rVV10": {"on_each_member's_sign": {"agree": 3, "disagree": 0}, "on_each_pair's_order": {"agree": 2, "disagree": 0, "too_close_to_tell": 1}, "mean_difference": 0.833, "mean_absolute_difference_as_percent_of_the_mean_size": 2.6, "mean_absolute_difference_in_changes_between_members_as_percent_of_their_mean_size": 14.5}}}, {"quantity": "the polarisation that reverses by the tetragonal structure, in μC/cm²", "methods_and_checks": ["DFT, from structures that the learned potential PET-MAD proposed. Each semilocal functional has its own relaxations, and any other method is a single point on those of r²SCAN+rVV10. A film is a bulk cell, strained from its own composition's stress-free polar phase. The nearest checks against measurements follow, for r²SCAN+rVV10. The polarisation by the tetragonal route, against spontaneous ones inferred from Y-doped HfO2 films: 12% off on 3 values (mark 20%). This met our marks. That polarisation, against √3 times the remanent one of (111) HfO2 films with Ce, Y or Zr: 2.1 times as large on 5 values (mark 20%); the changes are 46% off; 2 of 2 go the right way. This missed our marks. A remanent value counts only the part of a film that is polar and switches."], "members": [{"member": "Hf0.5Zr0.5O2", "r²SCAN+rVV10": 49.4, "r²SCAN": 47.7, "PBEsol": 50.0, "LDA": 51.9}, {"member": "HfO2", "r²SCAN+rVV10": 49.8, "r²SCAN": 48.0, "PBEsol": 50.1, "LDA": 52.3}, {"member": "ZrO2", "r²SCAN+rVV10": 48.9, "r²SCAN": 47.1, "PBEsol": 49.6, "LDA": 51.2}], "agreement": {"margin": 0.3, "all methods": {"on_each_member's_sign": {"agree": 3, "disagree": 0}, "on_each_pair's_order": {"agree": 2, "disagree": 0, "too_close_to_tell": 1}}, "r²SCAN against r²SCAN+rVV10": {"on_each_member's_sign": {"agree": 3, "disagree": 0}, "on_each_pair's_order": {"agree": 2, "disagree": 0, "too_close_to_tell": 1}, "mean_difference": -1.77, "mean_absolute_difference_as_percent_of_the_mean_size": 3.6, "mean_absolute_difference_in_changes_between_members_as_percent_of_their_mean_size": 11.1}, "PBEsol against r²SCAN+rVV10": {"on_each_member's_sign": {"agree": 3, "disagree": 0}, "on_each_pair's_order": {"agree": 2, "disagree": 0, "too_close_to_tell": 1}, "mean_difference": 0.533, "mean_absolute_difference_as_percent_of_the_mean_size": 1.1, "mean_absolute_difference_in_changes_between_members_as_percent_of_their_mean_size": 44.4}, "LDA against r²SCAN+rVV10": {"on_each_member's_sign": {"agree": 3, "disagree": 0}, "on_each_pair's_order": {"agree": 3, "disagree": 0}, "mean_difference": 2.43, "mean_absolute_difference_as_percent_of_the_mean_size": 4.9, "mean_absolute_difference_in_changes_between_members_as_percent_of_their_mean_size": 22.2}}}, {"quantity": "the polarisation that reverses across the cation planes, in μC/cm²", "methods_and_checks": ["DFT, from structures that the learned potential PET-MAD proposed. Each semilocal functional has its own relaxations, and any other method is a single point on those of r²SCAN+rVV10. A film is a bulk cell, strained from its own composition's stress-free polar phase. The nearest checks against measurements follow, for r²SCAN+rVV10. The polarisation by the tetragonal route, against spontaneous ones inferred from Y-doped HfO2 films: 12% off on 3 values (mark 20%). This met our marks. That polarisation, against √3 times the remanent one of (111) HfO2 films with Ce, Y or Zr: 2.1 times as large on 5 values (mark 20%); the changes are 46% off; 2 of 2 go the right way. This missed our marks. A remanent value counts only the part of a film that is polar and switches."], "members": [{"member": "Hf0.5Zr0.5O2", "r²SCAN+rVV10": 66.6, "r²SCAN": 67.7, "PBEsol": 66.4, "LDA": 66.4}, {"member": "HfO2", "r²SCAN+rVV10": 67.2, "r²SCAN": 68.4, "PBEsol": 67.0, "LDA": 66.9}, {"member": "ZrO2", "r²SCAN+rVV10": 66.3, "r²SCAN": 67.5, "PBEsol": 66.2, "LDA": 66.4}], "agreement": {"margin": 0.3, "all methods": {"on_each_member's_sign": {"agree": 3, "disagree": 0}, "on_each_pair's_order": {"agree": 2, "disagree": 0, "too_close_to_tell": 1}}, "r²SCAN against r²SCAN+rVV10": {"on_each_member's_sign": {"agree": 3, "disagree": 0}, "on_each_pair's_order": {"agree": 2, "disagree": 0, "too_close_to_tell": 1}, "mean_difference": 1.17, "mean_absolute_difference_as_percent_of_the_mean_size": 1.7, "mean_absolute_difference_in_changes_between_members_as_percent_of_their_mean_size": 11.1}, "PBEsol against r²SCAN+rVV10": {"on_each_member's_sign": {"agree": 3, "disagree": 0}, "on_each_pair's_order": {"agree": 2, "disagree": 0, "too_close_to_tell": 1}, "mean_difference": -0.167, "mean_absolute_difference_as_percent_of_the_mean_size": 0.2, "mean_absolute_difference_in_changes_between_members_as_percent_of_their_mean_size": 11.1}, "LDA against r²SCAN+rVV10": {"on_each_member's_sign": {"agree": 3, "disagree": 0}, "on_each_pair's_order": {"agree": 2, "disagree": 0, "too_close_to_tell": 1}, "mean_difference": -0.133, "mean_absolute_difference_as_percent_of_the_mean_size": 0.3, "mean_absolute_difference_in_changes_between_members_as_percent_of_their_mean_size": 44.4}}}]}